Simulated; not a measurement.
{"formula": "BaAcAg4", "space_group": "P6/mmm", "property": "optical response and colour of a metal", "method": {"name": "r²SCAN", "program": "dft", "known_error": "In our tests on 21 metals, its reflectance near 633 nm missed the measured one by 4 percentage points in the median, but by 19 to 28 in copper, TiN and AuAl₂, and in an earlier test by 38 in VN."}, "notes": ["The spectrum is that of independent particles, without local fields or spin–orbit coupling. The free electrons' damping isn't calculated, but taken as 0.1 eV. The transitions between bands are smeared by 0.1 eV, and their lifetimes, which would smooth peaks and dips, are left out.", "A reflectance is a flat surface's at normal incidence, and the colour is that of its mirror reflection in daylight. They and ε are means over polarisations. The film is free-standing and has that mean ε, and the sunlight is AM1.5G. The sphere is far smaller than the wavelength, and a value for a range is a mean over photon energy.", "r²SCAN puts the filled d bands of Ag too high, so any transitions from them begin too low, in a true metal by some tenths of an eV.", "The lowest plasmon is taken as the first energy at which ε₁ rises through zero with an ε₂ under 2, or under 5 if that zero is sharp. The strongest peak of energy loss can lie far higher."], "values": {"unscreened_plasma_energy_of_free_electrons_eV": 3.97, "least_unscreened_plasma_energy_over_polarisations_eV": 2.41, "polarisation_of_plasmon_and_onset": "across c", "lowest_plasmon_eV": 7.78, "interband_onset_eV": null, "reflectance_percent": {"450 nm": 53, "550 nm": 67, "633 nm": 67, "650 nm": 68}, "permittivity_at_633_nm": {"ε1": -10, "ε2": 11}, "interband_ε2": {"0.5 eV": 43, "0.75 eV": 35, "1 eV": 32, "1.25 eV": 22, "1.5 eV": 22, "2 eV": 11, "3 eV": 5.2, "5 eV": 3.6}, "plasmonic_quality_−ε1/ε2_at_633_nm": 0.9, "colour_CIELAB": {"L*": 85, "a*": -4, "b*": 11, "C*": 12}, "sunlight_absorbed_by_an_opaque_piece_percent": 35, "daylight_through_a_10_nm_film_percent": 42, "width_of_hyperbolic_range_eV": 0.0, "absorption_of_a_small_sphere_in_water_um2_per_um3": {"400 to 700 nm": 37, "700 to 1350 nm": 5.5}, "mean_interband_ε2_from_800_to_2500_nm": 30}, "structure": {"cell": {"a": 4.844, "c": 8.441}, "sites": [["Ba", "1a", 0, 0, 0], ["Ac", "1b", 0, 0, 0.5], ["Ag", "4h", "1/3", "2/3", 0.2732]], "relaxed_in": "r²SCAN", "starting_structure": "a guess, made by putting other elements into another crystal's structure, and relaxing or resizing it with learned potentials"}, "ground_state": {"method": "r²SCAN", "program": "dft", "energy_above_hull_meV_per_atom": 2, "magnetic_order": "none"}, "notes_on_the_results": {"notes": ["The free electrons' plasma energy is 3.97 eV (4.6 across c and 2.4 along c). The plasmon is given for light polarised across c, where the crystal conducts best. That polarisation's ε₁ first rises through zero at 3.68 eV, but with an ε₂ of 3.2 that is too damped to count as a plasmon. With such a loss a zero counts only if its width is under a fifth of its energy, and this one's width is 1.85 eV. The lowest zero that is sharp, or has little loss, is the plasmon at 7.78 eV. By axis, the lowest plasmons are: 7.78 eV (a zero at 3.68 eV is too damped) across c and 7.74 eV (a zero at 0.57 eV is too damped) along c.", "Up to 8 eV, the mean ε₂ of the transitions between bands has local peaks of 5.2 at 3.9 eV and 5.3 at 5.4 eV. For light polarised across c, the ε₂ of the transitions between bands is already over 1 at 0.3 eV, the lowest energy that is looked at, so no onset is given. A clear window, in which it stays under 1 just above the plasmon, is looked for only where the plasmon lies under 5 eV.", "At 633 nm, by axis, ε is −13 + 11i across c and −4.7 + 13i along c. Depending on the polarisation, it reflects 73% across c and 55% along c, a contrast of 18 points.", "Between 0.5 and 5 eV, a small sphere of it in water absorbs with its most prominent peak at 3.29 eV, where its cross-section for each volume is 84 μm² per μm³ and ε is −2.3 + 3.0i for the polarisation that absorbs most. The sphere's plasmon needs ε₁ near −3.5 and a small ε₂.", "From 4.25 eV to 4.74 eV, ε₁ is negative for one polarisation and positive for another, and that is the widest of several such stretches. But to count as hyperbolic it has to be larger in size than ε₂ in both, and no such range is 0.05 eV wide. Within that stretch it comes nearest at 4.54 eV, where ε is 0.47 + 3.9i across c and −0.51 + 4.2i along c."]}, "run_times": {"this_property": ["r²SCAN single point with independent-particle optics (6 atoms, 405 k-points, 64 empty bands, k·p interpolation between the k-points): 32 min on 4 vCPUs (Intel Xeon)."]}}